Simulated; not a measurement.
{"formula": "K3PaV2Se6", "space_group": "C2/m", "property": "band gap", "method": {"name": "HSE06, without phonons or spin–orbit coupling, but for the values that name the coupling", "program": "dft", "known_error": "In our tests on 44 magnetic insulators of 3d metals, HSE06 missed the measured gap, mostly an edge of absorption, by 0.7 eV on average, and was usually too wide."}, "notes": ["Whether the gap is direct is judged in the zone of the magnetic cell, which is twice as large as the crystal's primitive cell and folds its bands.", "HSE06 can open a false gap in a magnetic chalcogenide, pnictide or intermetallic compound of V, Cr, Fe, Co or Ni that is really a metal, or make a real gap far too wide: in one of our tests three times the measured one.", "That is with the moments along c, and is only an estimate, since a magnet's band edges may be other states in the two methods.", "The remaining notes are on the crystal's structure and ground state.", "Few compounds of Pa have been made, so a missing competing phase is likelier than usual.", "r²SCAN+rVV10 can choose the wrong magnetic order, or give one to a crystal that really has none."], "caution": "The crystal's structure or ground state is in some doubt; see the notes after the results.", "values": {"band_gap_eV": 2.25, "gap_type": "indirect, but nearly direct", "least_direct_gap_eV": 2.27, "band_gap_with_spin_orbit_eV": 2.12}, "structure": {"cell": {"a": 6.786, "b": 11.821, "c": 7.936, "beta": 106.78}, "sites": [["K", "2a", 0, 0, 0], ["K", "4g", 0, 0.336, 0], ["Pa", "2d", 0, 0.5, 0.5], ["V", "4h", 0, 0.1686, 0.5], ["Se", "4i", 0.2184, 0, 0.6954], ["Se", "8j", 0.2393, 0.3276, 0.699]], "relaxed_in": "r²SCAN+rVV10", "starting_structure": "a calculated one from the Alexandria database"}, "ground_state": {"method": "r²SCAN+rVV10", "program": "dft", "energy_above_hull_meV_per_atom": 0, "band_gap_eV": 0.93, "band_gap_with_spin_orbit_eV": 0.8, "magnetic_order": "antiferromagnetic"}, "notes_on_the_results": {"notes": ["The gap with spin–orbit coupling is HSE06's, less the 0.13 eV that the coupling takes from the gap in r²SCAN+rVV10 on this structure.", "The remaining notes are on the crystal's structure and ground state.", "The ground state's band edges weren't searched for again with spin–orbit coupling, so its gap with that may be too wide."]}, "run_times": {"this_property": ["HSE06 single point with band energies (24 atoms, 12 k-points, bands at 5 k-points, spin-polarised): 4.5 min on 32 vCPUs (AMD EPYC)."]}}